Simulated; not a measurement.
{"formula": "LuPt3", "space_group": "Pm-3m", "property": "plasma frequency and Fermi velocity", "method": {"name": "r²SCAN", "program": "The DFT code and BoltzTraP2 26.3.1", "known_error": "In our tests on 28 metals, its plasma frequencies missed the measured ones by 13% in the median and were mostly too high, most of all in the magnets Fe and FeSn, at 1.7 and 2.6 times the measured."}, "notes": ["BoltzTraP2 interpolated the bands from 728 irreducible k-points. The sums over the Fermi surface are at 300 K, without spin–orbit coupling. The plasma frequency is Drude's, unscreened. All electrons are taken to have one mean free path λ, which isn't calculated. Correlations that make electrons heavier are left out."], "structure": {"cell": {"a": 4.052}, "sites": [["Lu", "1a", 0, 0, 0], ["Pt", "3c", 0, 0.5, 0.5]], "relaxed_in": "r²SCAN", "starting_structure": "a measured one from the Crystallography Open Database"}, "values": {"plasma_frequency_eV": 4.93, "rms_fermi_velocity_1e5_m_per_s": 4.46, "resistivity_times_mean_free_path_1e-16_ohm_m2": 10.4}, "ground_state": {"method": "r²SCAN", "program": "dft", "energy_above_hull_meV_per_atom": 0, "magnetic_order": "none"}, "run_times": {"this_property": ["r²SCAN single point with band energies, 7 runs (4 atoms, 686 k-points): from 6 s (bands at 55 k-points) to 15 s (bands at 728 k-points) on 4 vCPUs, summing to 73 s.", "BoltzTraP2, band interpolation and Boltzmann transport, 4 runs (4 atoms, 5 bands): from 11 s (280 irreducible k-points) to 16 s (728 irreducible k-points) on 4 vCPUs (Intel Xeon), summing to 58 s.", "Together these used 8.7 vCPU-minutes."]}}